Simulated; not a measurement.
{"formula": "Sr6PN", "space_group": "C2/m", "property": "Bader charges", "method": {"name": "r²SCAN+rVV10, with Bader's analysis of the density", "program": "our DFT code", "known_error": "In our tests on over 100 crystals, our DFT code's and VASP's mean charges of an element differed by 0.01 e in the median, and by about 0.3 e at most, in perchlorates, where our DFT code's match a calculation with all the electrons."}, "notes": ["A Bader charge is not an oxidation state: in a salt it's usually smaller, and in an alloy it also counts how the atoms share the space.", "Our own script averages the atoms' charges, and gives any maximum of the density on a bond between two like atoms of a non-metal or metalloid to those atoms.", "Electrons between the atoms, as in an electride, count as an atom's unless the density has a maximum there."], "caution": "Some of these results are doubtful; see the notes after them.", "values": {"mean_charges_e": {"Sr": null, "P": -2.18, "N": -2.08}, "mean_basin_volumes_Å3": {"Sr": 36.9, "P": 46.2, "N": 24.3}, "electrons_outside_the_atoms_per_formula_unit": null}, "structure": {"cell": {"a": 7.193, "b": 12.968, "c": 6.976, "beta": 107.56}, "sites": [["Sr", "4i", 0.2587, 0, 0.7231], ["Sr", "8j", 0.2136, 0.3553, 0.7388], ["P", "2a", 0, 0, 0], ["N", "2d", 0, 0.5, 0.5]], "relaxed_in": "r²SCAN+rVV10", "starting_structure": "a calculated one from the Alexandria database"}, "ground_state": {"method": "r²SCAN+rVV10", "program": "our DFT code", "energy_above_hull_meV_per_atom": 93, "magnetic_order": "none", "kind_of_order_is_decided_in_this_method": false}, "notes_on_the_results": {"notes": ["The density has maxima away from the nuclei, whose 0.69 electrons per formula unit belong to no atom.", "Some are so faint that a small change of the density could remove them. Sr has +0.82 e with them and about +0.71 without, so its charge is not settled.", "The basins leave out 6% of the cell, where the density is under 0.001 electrons per bohr³ or belongs to no atom.", "The remaining notes are on the crystal's structure and ground state.", "A rougher run with a net moment of 1 μB held in the primitive cell lay 7.0 meV per atom lower, so a state with moments probably lies lower."]}, "run_times": {"this_property": ["Our DFT code, r²SCAN+rVV10 single point with Bader charges (8 atoms, 288 k-points): 17 s on 16 vCPUs (AMD EPYC)."]}}